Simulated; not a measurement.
{"series": "dissociative adsorption, as the cover of the other sites changes (reaction: BCl₃(g) → BCl₂* + Cl*; crystal: Ge; face: (001)-2×1; at the two atoms of one dimer (bare Ge and bare Ge))", "what_changes": "the cover of the other sites", "about": "These values are gathered from the members' own records, and the series may have further members that aren't given here. A pair of members is compared in the methods that have both. The methods disagree on it if two put it in opposite orders, each by more than any stated margin, and it's otherwise too close to tell if one is within that margin. Signs are counted likewise. A percentage is null where the mean size is within the margin. Agreement between methods doesn't show that they're right.", "quantities": [{"quantity": "the adsorption energy, in eV", "methods_and_checks": [{"for": ["Cl"], "about": "Plane-wave PAW DFT on slabs in the DFT code, with no zero-point terms. A learned potential proposed the structures, r²SCAN+rVV10 converged them, and any other method is a single point on those. This sort of step missed our check against measurements. Against 3 measured activation energies of hydrides' and HCl's sticking on Si(001) and Ge(001), with zero-point terms added and the lowest of our mechanisms for each, r²SCAN+rVV10 was off by 0.33 eV on average (98% of their mean size), and too low in each. On the same structures the error was 0.26 eV (77%) in HSE06-D3(BJ), 0.21 eV (62%) in rev-vdW-DF2, 0.19 eV (57%) in RPBE. An apparent activation energy of sticking is only a rough measure of the saddle's energy from the gas. RPBE has no dispersion term, so can put a state that dispersion binds, as it does a large adsorbed molecule, far too high. The methods' agreement is therefore also counted without it. A value “on a cluster” is a hybrid's on the slab, corrected to the named method on a cluster that is cut from it, and so isn't independent of that hybrid's."}, {"for": ["H"], "about": "Plane-wave PAW DFT on slabs in the DFT code, with no zero-point terms. A learned potential proposed the structures, r²SCAN+rVV10 converged them, and any other method is a single point on those. This sort of step missed our check against measurements. Against 3 measured activation energies of hydrides' and HCl's sticking on Si(001) and Ge(001), with zero-point terms added and the lowest of our mechanisms for each, r²SCAN+rVV10 was off by 0.33 eV on average (98% of their mean size), and too low in each. On the same structures the error was 0.26 eV (77%) in HSE06-D3(BJ), 0.21 eV (62%) in rev-vdW-DF2, 0.19 eV (57%) in RPBE. An apparent activation energy of sticking is only a rough measure of the saddle's energy from the gas. RPBE has no dispersion term, so can put a state that dispersion binds, as it does a large adsorbed molecule, far too high. The methods' agreement is therefore also counted without it."}], "members": [{"member": "Cl", "note": "Its own record lists a doubt.", "r²SCAN+rVV10": -0.56, "HSE06-D3(BJ)": -0.64, "rev-vdW-DF2": -0.49, "RPBE": 0.26, "ωB97M-V on a cluster": -0.65}, {"member": "H", "note": "Its own record lists a doubt.", "r²SCAN+rVV10": -0.74, "HSE06-D3(BJ)": -0.88, "rev-vdW-DF2": -0.58, "RPBE": 0.18}], "agreement": {"margin": 0.03, "all methods but RPBE and ωB97M-V on a cluster": {"on_each_member's_sign": {"agree": 2, "disagree": 0}, "on_each_pair's_order": {"agree": 1, "disagree": 0}}, "all methods": {"on_each_member's_sign": {"agree": 0, "disagree": 2}, "on_each_pair's_order": {"agree": 1, "disagree": 0}}, "HSE06-D3(BJ) against r²SCAN+rVV10": {"on_each_member's_sign": {"agree": 2, "disagree": 0}, "on_each_pair's_order": {"agree": 1, "disagree": 0}, "mean_difference": -0.11, "mean_absolute_difference_as_percent_of_the_mean_size": 16.9, "mean_absolute_difference_in_changes_between_members_as_percent_of_their_mean_size": 33.3}, "rev-vdW-DF2 against r²SCAN+rVV10": {"on_each_member's_sign": {"agree": 2, "disagree": 0}, "on_each_pair's_order": {"agree": 1, "disagree": 0}, "mean_difference": 0.115, "mean_absolute_difference_as_percent_of_the_mean_size": 17.7, "mean_absolute_difference_in_changes_between_members_as_percent_of_their_mean_size": 50.0}, "RPBE against r²SCAN+rVV10": {"on_each_member's_sign": {"agree": 0, "disagree": 2}, "on_each_pair's_order": {"agree": 1, "disagree": 0}, "mean_difference": 0.87, "mean_absolute_difference_as_percent_of_the_mean_size": 133.8, "mean_absolute_difference_in_changes_between_members_as_percent_of_their_mean_size": 55.6}}}, {"quantity": "the reaction energy, in eV", "methods_and_checks": [{"for": ["Cl"], "about": "Plane-wave PAW DFT on slabs in the DFT code, with no zero-point terms. A learned potential proposed the structures, r²SCAN+rVV10 converged them, and any other method is a single point on those. This sort of step missed our check against measurements. Against 3 measured activation energies of hydrides' and HCl's sticking on Si(001) and Ge(001), with zero-point terms added and the lowest of our mechanisms for each, r²SCAN+rVV10 was off by 0.33 eV on average (98% of their mean size), and too low in each. On the same structures the error was 0.26 eV (77%) in HSE06-D3(BJ), 0.21 eV (62%) in rev-vdW-DF2, 0.19 eV (57%) in RPBE. An apparent activation energy of sticking is only a rough measure of the saddle's energy from the gas. RPBE has no dispersion term, so can put a state that dispersion binds, as it does a large adsorbed molecule, far too high. The methods' agreement is therefore also counted without it. A value “on a cluster” is a hybrid's on the slab, corrected to the named method on a cluster that is cut from it, and so isn't independent of that hybrid's."}, {"for": ["H"], "about": "Plane-wave PAW DFT on slabs in the DFT code, with no zero-point terms. A learned potential proposed the structures, r²SCAN+rVV10 converged them, and any other method is a single point on those. This sort of step missed our check against measurements. Against 3 measured activation energies of hydrides' and HCl's sticking on Si(001) and Ge(001), with zero-point terms added and the lowest of our mechanisms for each, r²SCAN+rVV10 was off by 0.33 eV on average (98% of their mean size), and too low in each. On the same structures the error was 0.26 eV (77%) in HSE06-D3(BJ), 0.21 eV (62%) in rev-vdW-DF2, 0.19 eV (57%) in RPBE. An apparent activation energy of sticking is only a rough measure of the saddle's energy from the gas. RPBE has no dispersion term, so can put a state that dispersion binds, as it does a large adsorbed molecule, far too high. The methods' agreement is therefore also counted without it."}], "members": [{"member": "Cl", "note": "Its own record lists a doubt.", "r²SCAN+rVV10": -1.37, "HSE06-D3(BJ)": -1.45, "rev-vdW-DF2": -0.96, "RPBE": -0.13}, {"member": "H", "note": "Its own record lists a doubt.", "r²SCAN+rVV10": -1.61, "HSE06-D3(BJ)": -1.73, "rev-vdW-DF2": -1.25, "RPBE": -0.68}], "agreement": {"margin": 0.03, "all methods but RPBE": {"on_each_member's_sign": {"agree": 2, "disagree": 0}, "on_each_pair's_order": {"agree": 1, "disagree": 0}}, "all methods": {"on_each_member's_sign": {"agree": 2, "disagree": 0}, "on_each_pair's_order": {"agree": 1, "disagree": 0}}, "HSE06-D3(BJ) against r²SCAN+rVV10": {"on_each_member's_sign": {"agree": 2, "disagree": 0}, "on_each_pair's_order": {"agree": 1, "disagree": 0}, "mean_difference": -0.1, "mean_absolute_difference_as_percent_of_the_mean_size": 6.7, "mean_absolute_difference_in_changes_between_members_as_percent_of_their_mean_size": 16.7}, "rev-vdW-DF2 against r²SCAN+rVV10": {"on_each_member's_sign": {"agree": 2, "disagree": 0}, "on_each_pair's_order": {"agree": 1, "disagree": 0}, "mean_difference": 0.385, "mean_absolute_difference_as_percent_of_the_mean_size": 25.8, "mean_absolute_difference_in_changes_between_members_as_percent_of_their_mean_size": 20.8}, "RPBE against r²SCAN+rVV10": {"on_each_member's_sign": {"agree": 2, "disagree": 0}, "on_each_pair's_order": {"agree": 1, "disagree": 0}, "mean_difference": 1.09, "mean_absolute_difference_as_percent_of_the_mean_size": 72.8, "mean_absolute_difference_in_changes_between_members_as_percent_of_their_mean_size": 129.2}}}]}